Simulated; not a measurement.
{"formula": "Rb3Li2F5", "space_group": "I4/mmm", "property": "band gap", "method": {"name": "HSE06, without phonons or spin–orbit coupling, but for the values that name the coupling", "program": "dft"}, "notes": ["Coordinates of k are in the reciprocal axes of the conventional cell."], "structure": {"cell": {"a": 3.912, "c": 21.05}, "sites": [["Rb", "2a", 0, 0, 0], ["Rb", "4e", 0, 0, 0.3644], ["Li", "4e", 0, 0, 0.2226], ["F", "2b", 0, 0, 0.5], ["F", "4d", 0, 0.5, 0.25], ["F", "4e", 0, 0, 0.1339]], "relaxed_in": "r²SCAN", "starting_structure": "a calculated one from the Open Quantum Materials Database"}, "values": {"band_gap_eV": 8.23, "gap_type": "indirect", "valence_top_at": "zone-boundary point k = (0.5, 0.5, 0)", "conduction_bottom_at": "Γ", "least_direct_gap_eV": 8.33, "least_direct_gap_at": "Γ", "band_gap_with_spin_orbit_eV": 8.22}, "ground_state": {"method": "r²SCAN", "program": "dft", "energy_above_hull_meV_per_atom": 11, "band_gap_eV": 6.96, "magnetic_order": "none"}, "notes_on_the_results": {"notes": ["The gap with spin–orbit coupling is HSE06's, less the 0.01 eV that the coupling takes from the gap in r²SCAN on this structure.", "The remaining notes are on the crystal's structure and ground state.", "The crystal's relaxation began in space group Fmm2 with 10 atoms in the primitive cell, and ended within 0.03 Å of the higher symmetry of space group I4/mmm."], "on_the_method": {"known_error": "In our tests on 19 halides to which it gave over 6 eV, HSE06 was 2 eV narrower than the measured gap on average."}}, "run_times": {"this_property": ["HSE06 single point with band energies (10 atoms, 49 k-points, bands at 4 k-points): 19 s on 16 vCPUs (Intel Xeon).", "r²SCAN+SOC single point with band energies (10 atoms, 64 k-points, with a search for the band edges over many further k-points): 40 s on 16 vCPUs (Intel Xeon).", "Together these used 16 vCPU-minutes.", "Of these, the runs added for a study of the band edges with spin–orbit coupling (methods run: r²SCAN+SOC) used 11 vCPU-minutes.", "A calculation may also rest on runs that weren't added for it."]}}